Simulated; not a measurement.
{"formula": "Sc4Ir3Al16", "space_group": "P4/mmm", "property": "electric field gradients and quadrupole couplings", "method": {"name": "r²SCAN", "program": "dft", "known_error": "These runs use's own PAW data, which differ from the ground state's."}, "notes": ["The gradients are for atoms at rest. Vzz is the tensor's principal value of largest size. A coupling is the size of eQVzz/h, for the isotope's tabulated quadrupole moment Q (Stone, IAEA, INDC(NDS)-0833, 2021). A site's number counts its element's sites in the structure's order.", "Spin–orbit coupling is left out, which can move the gradients at and beside Ir. In our tests it moved some heavy elements' by next to nothing, and Bi's in Bi₂Se₃ by over half."], "caution": "Some of these results are doubtful; see the notes after them.", "structure": {"cell": {"a": 6.005, "c": 10.968}, "sites": [["Sc", "4i", 0, 0.5, 0.1912], ["Ir", "1a", 0, 0, 0], ["Ir", "2e", 0, 0.5, 0.5], ["Al", "2g", 0, 0, 0.2191], ["Al", "2h", 0.5, 0.5, 0.1935], ["Al", "4j", 0.2831, 0.2831, 0], ["Al", "8r", 0.2502, 0.2502, 0.3773]], "relaxed_in": "r²SCAN", "starting_structure": "a calculated one from the Alexandria database"}, "values": {"sites": {"Sc": {"Vzz_1e21_V_per_m2": 1.24, "asymmetry": 0.89, "isotope": "45Sc", "quadrupole_coupling_size_MHz": 6.61, "highest_NQR_line_MHz": 1.29}, "Ir1": {"Vzz_1e21_V_per_m2": -7.32, "asymmetry": 0.0, "Vzz_axis": "along c (towards a neighbouring Al)", "isotope": "191Ir", "quadrupole_coupling_size_MHz": 145, "highest_NQR_line_MHz": 72.3}, "Ir2": {"Vzz_1e21_V_per_m2": 7.16, "asymmetry": 0.67, "Vzz_axis": "along c", "isotope": "191Ir", "quadrupole_coupling_size_MHz": 141, "highest_NQR_line_MHz": 75.7}, "Al1": {"Vzz_1e21_V_per_m2": -2.14, "asymmetry": 0.0, "isotope": "27Al", "quadrupole_coupling_size_MHz": 7.59, "highest_NQR_line_MHz": 2.28}, "Al2": {"Vzz_1e21_V_per_m2": 1.13, "asymmetry": 0.0, "isotope": "27Al", "quadrupole_coupling_size_MHz": 3.99, "highest_NQR_line_MHz": 1.2}, "Al3": {"Vzz_1e21_V_per_m2": 2.12, "asymmetry": 0.43, "isotope": "27Al", "quadrupole_coupling_size_MHz": 7.51, "highest_NQR_line_MHz": 2.18}, "Al4": {"Vzz_1e21_V_per_m2": 4.49, "asymmetry": 0.4, "isotope": "27Al", "quadrupole_coupling_size_MHz": 15.9, "highest_NQR_line_MHz": 4.63}}}, "ground_state": {"method": "r²SCAN", "program": "dft", "energy_above_hull_meV_per_atom": 53, "magnetic_order": "none"}, "notes_on_the_results": {"notes": ["By Löwdin's projections in the DFT code, Ir1's d orbitals hold 8.32 electrons, and dxy + dx²−y² − (dxz + dyz)/2 − dz² is −0.01, with z along the axis of Vzz; Ir2's d orbitals hold 8.25 electrons, and dxy + dx²−y² − (dxz + dyz)/2 − dz² is +0.01, with z along the axis of Vzz. These counts move charge from anions to cations, so they compare only between sites with like neighbours, and to about 0.03 electron. A positive imbalance makes Vzz more positive, but uneven p orbitals, which aren't counted, often outweigh it.", "The gradient at Ir1 and Ir2 is less sure than the known error says.", "At Sc, Al1, Al2, Al3 and Al4, a coarser mesh of k-points may change the gradient by up to a quarter, or by 0.04 × 10²¹ V/m² where it is small.", "Where the asymmetry is near 1, Vzz's sign and axis say little."]}, "run_times": {"this_property": ["r²SCAN single point with electric field gradients (23 atoms, 486 k-points): 62 s on 4 vCPUs (Intel Xeon).", "r²SCAN single point with electric field gradients on a coarser k-mesh as a check (23 atoms, 216 k-points): 29 s on 4 vCPUs (Intel Xeon).", "r²SCAN single point (23 atoms, 216 k-points): 11 s on 16 vCPUs (AMD EPYC).", "Together these used 9.0 vCPU-minutes."]}}